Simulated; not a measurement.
{"formula": "Mo3Rh2Pt2", "space_group": "P-1", "property": "relaxed structure and formation energy", "method": {"name": "r²SCAN", "program": "dft", "known_error": "On alloys and other crystals with few anions or none in our tests, it missed measured formation enthalpies by 0.05 eV per atom and volumes by 1.5% on average. Its competing phases and elements may have used any of our builds. Put on one zero, their energies agreed within 0.13 meV per atom in nine of ten, but about one magnetic run in fifty ended in another state."}, "notes": ["A learned potential took the relaxation's first steps, and DFT finished it. No distortion of lower symmetry was looked for, except any that an order of spins or orbitals brings, so the crystal may be unstable against one.", "The values with spin–orbit coupling rest on a further run, with no atom moved. All the others leave it out.", "The hull is built from a list of measured and predicted phases of these elements, in the same method. Most of those were relaxed by a learned potential and then loosely by DFT, which in a few left the potential's cell as it was.", "In our tests the cohesive energies of 22 transition metals missed by 0.4 eV per atom on average, and a compound carries its elements' errors in proportion.", "The states at the Fermi level are averaged over about 0.1 eV.", "A label such as Mo1 counts that element's sites, in the structure's order.", "The formation energy is relative to bcc Mo, fcc Rh and fcc Pt.", "Our list of phases has no other structure of this formula, so none was compared."], "values": {"formation_energy_eV_per_atom": -0.219, "energy_above_hull_meV_per_atom": 90, "cohesive_energy_eV_per_atom": 5.81, "band_gap_eV": 0.0, "states_at_fermi_level_per_eV_per_atom": 0.78, "unenhanced_sommerfeld_coefficient_mJ_per_K2_per_mol_of_atoms": 1.84, "density_g_per_cm3": 14.12, "volume_Å3_per_atom": 14.85, "magnetic_order": "none", "formation_energy_with_spin_orbit_eV_per_atom": -0.215, "band_gap_with_spin_orbit_eV": 0.0, "states_at_fermi_level_with_spin_orbit_per_eV_per_atom": 0.78, "dimensions_of_bonding": 3, "is_polar": false, "nearest_neighbours_Å": {"Mo–Rh": 2.68, "Mo–Mo": 2.7, "Mo–Pt": 2.7}, "neighbours": {"Mo1": "4 Mo (2 at 2.70 and 2 at 2.81 Å), 4 Pt (2 at 2.75 and 2 at 2.76 Å) and 4 Rh (2 at 2.76 and 2 at 2.78 Å) [cuboctahedron]", "Mo2": "4 Rh at 2.68 to 2.85 Å, 4 Pt at 2.70 to 2.76 Å and 4 Mo at 2.70 to 2.88 Å [cuboctahedron]", "Rh": "6 Mo at 2.68 to 2.85 Å, 4 Pt (1 at 2.71, 1 at 2.77 and 2 at 2.78 Å) and 2 Rh at 2.73 and 2.74 Å [cuboctahedron]", "Pt": "6 Mo at 2.70 to 2.76 Å, 4 Rh (1 at 2.71, 1 at 2.77 and 2 at 2.78 Å) and 2 Pt at 2.75 and 2.90 Å [cuboctahedron]"}, "lowest_mixture_of_other_formulas": [{"formula": "MoPt", "space_group": "Pmma", "share_of_atoms": 0.571, "formation_energy_eV_per_atom": -0.348, "structure_is_from": "the Materials Project"}, {"formula": "MoRh2", "space_group": "Pnma", "share_of_atoms": 0.429, "formation_energy_eV_per_atom": -0.256, "structure_is_from": "Alexandria"}], "energy_above_that_mixture_meV_per_atom": 90}, "structure": {"cell": {"a": 4.733, "b": 4.772, "c": 4.826, "alpha": 99.72, "beta": 99.98, "gamma": 98.79}, "sites": [["Mo", "1a", 0, 0, 0], ["Mo", "2i", 0.4142, 0.7136, 0.8404], ["Rh", "2i", 0.2846, 0.1405, 0.5746], ["Pt", "2i", 0.1531, 0.5723, 0.279]], "relaxed_in": "r²SCAN", "before_relaxation": {"source": "a calculated one from the Alexandria database", "space_group": "P-1", "cell": {"a": 4.772, "b": 4.813, "c": 4.852, "alpha": 99.61, "beta": 99.99, "gamma": 98.88}, "sites": [["Mo", "1a", 0, 0, 0], ["Mo", "2i", 0.4172, 0.713, 0.8424], ["Rh", "2i", 0.2845, 0.1405, 0.5749], ["Pt", "2i", 0.1521, 0.5715, 0.2796]]}}, "notes_on_the_results": {"notes": ["No lower state came from starting with parallel or opposed spins."]}, "run_times": {"relaxation_and_ground_state": ["The learned potential PET-MAD, first guess at the structure, which DFT may not use (7 atoms): 14 s on 4 vCPUs (AMD EPYC).", "r²SCAN single point, 4 runs (7 atoms): from 11 s (360 k-points, light settings) to 19 s (384 k-points, light settings) on 4 vCPUs (AMD EPYC), summing to 64 s.", "r²SCAN single point, 9 runs: from 9 s (7 atoms, 360 k-points, spin-polarised, light settings) to 22 s (14 atoms, 180 k-points, spin-polarised, light settings) on 16 vCPUs (AMD EPYC), summing to 2.4 min.", "r²SCAN relaxation (7 atoms, 420 k-points, 5 steps): 15 s on 16 vCPUs (AMD EPYC).", "r²SCAN single point with band energies (7 atoms, 480 k-points, bands at 1,124 k-points): 18 s on 16 vCPUs (AMD EPYC).", "r²SCAN single point with density of states (7 atoms, 210 k-points, 1,680-point k-mesh for the density of states): 11 s on 16 vCPUs (AMD EPYC).", "r²SCAN+SOC single point with density of states (7 atoms, 210 k-points, 1,680-point k-mesh for the density of states): 48 s on 16 vCPUs (AMD EPYC).", "Together these used 69 vCPU-minutes."]}}